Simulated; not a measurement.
{"material": "amorphous SiO₂/largely crystalline HfO₂ with an oxide layer of 75% Y and 25% Nb", "family": "dipole layers between amorphous silica and largely crystalline hafnia", "design": {"dopant": "Nb", "codopant": "Y", "share": 75}, "added_cations_1e14_per_cm2": {"Nb": 1.81, "Y": 5.44}, "method": "Learned potentials made this structure. NEP89 quenched the two films, and PET-MAD relaxed them, and then, with every mass set to 25 u, melted the middle of the stack at 5000 K, held it at 3200 K for 4.5 ps, cooled it to 1400 K in 9 ps and then to 100 K, and relaxed it. r²SCAN at 500 eV (PAW, Γ point, dipole correction) then relaxed it for up to 12 steps, towards 0.12 eV/Å. Atoms tagged 0 stayed where the potentials put them, and those tagged 2 moved as one body. The undoped stacks' and crystalline oxides' values were calculated beforehand in the DFT code, with the same PAW files. A threshold shift is the vacuum step of a blank, which is the same stack with a layer of HfO₂, less this stack's.", "check_against_measurements": "This method missed its check: for six elements, differences between mean shifts were 0.32 V off, where 0.25 was allowed and predicting no change gives 0.44. That supports a large change's direction, and not its size. The other quantities are unchecked. No measured shift was compared for Nb. Measured with Y alone, in other stacks: −0.14 V for 0.1 nm of its oxide, and −0.22 V for 0.7 nm (Zheng et al., IEEE Transactions on Electron Devices, 2022).", "limits": "There is no silicon channel, gate metal or fixed charge, and the layer was put at the interface by hand. The potentials have no explicit long-range electrostatics. PET-MAD's energies favour large dipoles more than r²SCAN's do, so it probably exaggerates differences between layers. The slab's free faces can set its gap. The melt's height is fixed by an assumed volume for each oxide, which the added thickness mostly repeats.", "note": "This is one small glass. Its step scatters from glass to glass by 0.6 to 1.2 V, depending on the layer, so only the mean of many is a prediction. A state's shares are as the DFT code divides it among the atoms, and another division would give other shares.", "zero_of_the_shifts": "The blank only adds HfO₂ to HfO₂, which should shift nothing, yet its vacuum step lies 0.26 ± 0.05 V from that of the stack with no layer, for an unknown cause. So the zero of these shifts is unsure by about that much, and those from the blank were mostly more negative than the measured ones.", "threshold_shift_of_all_cells_V": {"mean": -0.374, "standard_error": 0.071, "cells": 128, "mean_from_the_stack_with_no_layer": -0.109}, "r2SCAN": {"vacuum_step_hafnia_less_silica_eV": -0.39, "slab_gap_eV": 3.519, "highest_filled_state_shares": {"Si": 0.0, "O": 0.95, "Hf": 0.04, "Y": 0.01, "Nb": 0.0}, "lowest_empty_state_shares": {"Si": 0.01, "O": 0.35, "Hf": 0.06, "Y": 0.05, "Nb": 0.54}, "threshold_shift_V": -0.851, "largest_force_left_eV_per_angstrom": 0.078, "dopants": {"Nb": {"effective_coordination_number": 4.15, "oxygen_bond_angstrom": 1.886, "share_of_its_oxygens_on_Si": 0.4, "share_of_its_oxygens_on_Hf": 0.3}, "Y": {"effective_coordination_number": 5.09, "oxygen_bond_angstrom": 2.25, "share_of_its_oxygens_on_Si": 0.52, "share_of_its_oxygens_on_Hf": 0.4}}, "Si_O_Si_bridges": 42, "oxygens_on_one_Si": 12, "O_O_bonds": 0}, "structure_from_the_learned_potentials": {"cell_angstrom": [10.5, 10.5, 29.0], "elements": "Si Si O O O O Si Si O Si Si Si O O Si O O O O O Si Si Si O Si Si O O Si Si O Si O O O O O Si Si O O O O O O O O O O O Si O Si O O O Si O O O Si O O O O O O O O Si Si O O O O O Hf Hf Hf O O O Hf O O O O O Hf O Hf O Hf O O O O Hf O O Hf O Hf Hf Hf O O Hf Hf O Hf O O O O O Hf O O O O O Hf Hf Hf O Hf O Hf O O O O O O Hf O O O O O Hf O Hf O O Y O O Y O O Y O Y O O Y O O O Nb Nb Y O O", "tags": "1110111010001000001010101001111100010000111001100100101001011110011001011121111112121222212121211222122211121122221211122121211222111122222211211111111111111111111111", "positions_angstrom": [[2.069, 10.403, 12.415], [8.14, 0.991, 9.07], [1.887, 5.686, 9.378], [2.651, 1.291, 7.079], [3.666, 6.815, 12.763], [8.597, 6.174, 11.212], [4.492, 6.745, 11.384], [8.625, 1.405, 5.969], [7.329, 4.067, 11.267], [2.862, 2.906, 7.009], [1.826, 6.92, 8.362], [10.411, 3.842, 5.92], [4.108, 5.323, 10.609], [6.499, 3.457, 7.243], [7.624, 4.631, 7.287], [4.256, 3.054, 6.088], [7.015, 5.874, 6.463], [8.949, 10.359, 5.547], [6.093, 6.739, 11.779], [7.37, 8.236, 5.421], [9.764, 0.791, 11.598], [3.783, 0.12, 7.116], [2.925, 4.52, 9.79], [3.461, 9.398, 6.085], [7.577, 7.43, 11.496], [7.291, 8.768, 8.627], [8.755, 1.414, 7.613], [9.913, 4.16, 10.243], [9.412, 6.366, 15.514], [8.442, 4.842, 10.32], [0.473, 10.222, 12.027], [0.964, 4.521, 14.192], [2.096, 7.242, 5.216], [6.136, 8.044, 7.737], [7.091, 1.838, 5.483], [0.677, 3.25, 15.088], [9.135, 4.276, 6.832], [0.604, 6.722, 5.703], [6.324, 7.329, 6.274], [3.176, 3.6, 8.468], [2.745, 1.276, 13.028], [2.089, 9.57, 13.824], [7.29, 2.059, 9.928], [7.843, 4.937, 8.85], [9.776, 2.42, 5.338], [7.453, 8.105, 10.042], [1.774, 8.305, 9.241], [1.421, 3.504, 6.503], [3.222, 7.095, 7.539], [8.967, 2.751, 19.38], [3.409, 7.758, 6.061], [8.639, 8.682, 7.668], [6.362, 2.688, 11.101], [4.869, 7.239, 5.552], [4.19, 7.954, 10.339], [10.0, 7.893, 5.438], [8.78, 8.806, 6.02], [2.832, 10.005, 11.06], [7.026, 10.352, 8.875], [4.827, 2.877, 10.711], [0.453, 3.679, 11.39], [6.225, 2.305, 12.698], [8.301, 6.141, 14.404], [5.224, 0.85, 6.892], [3.758, 9.966, 8.577], [0.1, 2.157, 11.703], [2.062, 3.68, 10.944], [0.204, 5.249, 5.083], [0.657, 6.54, 7.321], [3.139, 9.062, 9.774], [5.748, 2.313, 6.371], [9.358, 0.537, 10.048], [0.384, 5.846, 14.973], [5.848, 2.34, 20.178], [7.886, 2.42, 23.912], [1.223, 7.426, 18.276], [2.244, 2.529, 17.744], [4.984, 7.701, 19.736], [7.652, 6.097, 18.455], [6.245, 7.482, 18.098], [3.141, 5.7, 16.249], [2.637, 5.925, 23.905], [10.339, 7.491, 19.756], [10.328, 2.423, 23.855], [5.642, 0.547, 18.17], [7.888, 5.919, 23.907], [2.63, 9.424, 23.909], [10.282, 7.676, 21.898], [9.033, 7.672, 23.484], [3.528, 9.249, 20.007], [6.446, 9.42, 22.384], [3.86, 5.939, 19.782], [9.034, 0.669, 23.487], [1.083, 5.876, 20.283], [7.559, 4.167, 22.095], [2.823, 0.882, 18.776], [8.333, 3.076, 14.504], [3.78, 0.671, 23.485], [5.032, 0.67, 21.9], [7.561, 0.668, 22.098], [5.174, 4.299, 19.727], [5.033, 7.669, 21.898], [3.78, 7.673, 23.482], [3.783, 4.172, 23.486], [10.375, 0.832, 19.397], [6.048, 9.433, 20.3], [3.036, 9.743, 16.489], [1.197, 5.925, 22.378], [9.018, 9.521, 17.012], [6.347, 6.015, 20.242], [6.446, 5.919, 22.383], [7.56, 7.671, 22.096], [5.032, 4.17, 21.902], [10.284, 0.671, 21.899], [0.777, 9.41, 20.189], [10.329, 5.924, 23.852], [2.596, 5.887, 18.201], [7.65, 1.999, 16.696], [6.696, 4.206, 18.398], [2.31, 7.675, 22.09], [2.312, 0.674, 22.093], [1.021, 2.442, 20.256], [6.446, 2.417, 22.385], [7.243, 1.864, 18.554], [1.194, 9.425, 22.379], [8.543, 0.263, 18.756], [4.654, 0.433, 19.862], [10.324, 9.425, 23.854], [1.197, 2.423, 22.381], [2.635, 2.424, 23.91], [1.116, 4.39, 18.092], [8.928, 5.492, 16.845], [9.103, 5.737, 19.789], [2.953, 1.978, 15.938], [5.071, 9.42, 23.852], [9.034, 4.168, 23.482], [5.077, 2.42, 23.858], [5.079, 5.924, 23.858], [7.882, 9.42, 23.917], [2.311, 4.173, 22.095], [0.33, 1.956, 17.73], [10.43, 4.128, 19.786], [10.283, 4.169, 21.896], [2.225, 9.257, 18.404], [0.206, 4.54, 12.718], [9.472, 0.123, 15.31], [5.335, 8.967, 16.63], [8.88, 7.903, 18.439], [4.972, 0.227, 14.812], [9.785, 9.182, 13.791], [3.72, 7.802, 18.018], [7.247, 9.67, 16.123], [7.463, 1.066, 14.613], [5.142, 4.621, 14.058], [3.901, 3.139, 12.665], [8.67, 0.531, 12.717], [8.185, 8.355, 12.61], [7.311, 4.546, 13.501], [2.536, 4.606, 13.785], [3.664, 3.795, 18.475], [5.018, 7.394, 15.122], [3.191, 0.372, 15.025], [3.984, 6.014, 14.582], [9.485, 3.205, 16.371], [0.391, 9.993, 17.834], [9.648, 7.964, 15.737]]}, "structure_after_r2SCAN": {"cell_angstrom": [10.5, 10.5, 29.0], "elements": "Si Si O O O O Si Si O Si Si Si O O Si O O O O O Si Si Si O Si Si O O Si Si O Si O O O O O Si Si O O O O O O O O O O O Si O Si O O O Si O O O Si O O O O O O O O Si Si O O O O O Hf Hf Hf O O O Hf O O O O O Hf O Hf O Hf O O O O Hf O O Hf O Hf Hf Hf O O Hf Hf O Hf O O O O O Hf O O O O O Hf Hf Hf O Hf O Hf O O O O O O Hf O O O O O Hf O Hf O O Y O O Y O O Y O Y O O Y O O O Nb Nb Y O O", "tags": "1110111010001000001010101001111100010000111001100100101001011110011001011121111112121222212121211222122211121122221211122121211222111122222211211111111111111111111111", "positions_angstrom": [[2.13, 10.255, 12.35], [8.213, 0.913, 9.056], [1.898, 5.695, 9.387], [2.651, 1.291, 7.079], [3.699, 6.724, 12.685], [8.671, 6.164, 11.124], [4.54, 6.662, 11.319], [8.625, 1.405, 5.969], [7.382, 4.032, 11.264], [2.862, 2.906, 7.009], [1.826, 6.92, 8.362], [10.411, 3.842, 5.92], [4.163, 5.233, 10.558], [6.499, 3.457, 7.243], [7.624, 4.631, 7.287], [4.256, 3.054, 6.088], [7.015, 5.874, 6.463], [8.949, 10.359, 5.547], [6.134, 6.658, 11.705], [7.37, 8.236, 5.421], [9.878, 0.619, 11.451], [3.783, 0.12, 7.116], [2.927, 4.516, 9.776], [3.461, 9.398, 6.085], [7.608, 7.371, 11.463], [7.291, 8.768, 8.627], [8.755, 1.414, 7.613], [9.937, 4.086, 10.185], [9.539, 6.161, 15.352], [8.485, 4.802, 10.301], [0.57, 10.041, 11.875], [1.069, 4.289, 14.094], [2.096, 7.242, 5.216], [6.136, 8.044, 7.737], [7.091, 1.838, 5.483], [0.847, 3.006, 14.993], [9.135, 4.276, 6.832], [0.604, 6.722, 5.703], [6.324, 7.329, 6.274], [3.176, 3.6, 8.468], [2.786, 1.13, 12.962], [2.127, 9.394, 13.728], [7.507, 2.027, 9.965], [7.843, 4.937, 8.85], [9.776, 2.42, 5.338], [7.465, 8.102, 10.033], [1.78, 8.304, 9.23], [1.421, 3.504, 6.503], [3.222, 7.095, 7.539], [9.066, 2.553, 19.081], [3.409, 7.758, 6.061], [8.639, 8.682, 7.668], [6.484, 2.605, 11.078], [4.869, 7.239, 5.552], [4.228, 7.84, 10.235], [10.0, 7.893, 5.438], [8.78, 8.806, 6.02], [2.979, 9.9, 11.047], [7.026, 10.352, 8.875], [4.96, 2.753, 10.645], [0.487, 3.54, 11.296], [6.342, 2.168, 12.649], [8.478, 5.989, 14.185], [5.224, 0.85, 6.892], [3.758, 9.966, 8.577], [0.226, 1.979, 11.469], [2.092, 3.62, 10.878], [0.204, 5.249, 5.083], [0.657, 6.54, 7.321], [3.194, 8.989, 9.736], [5.748, 2.313, 6.371], [9.449, 0.318, 9.915], [0.512, 5.607, 14.888], [5.942, 2.088, 19.961], [7.972, 2.164, 23.688], [1.303, 7.183, 18.063], [2.33, 2.293, 17.549], [5.073, 7.459, 19.519], [7.728, 5.854, 18.26], [6.336, 7.242, 17.882], [3.208, 5.459, 16.098], [2.722, 5.668, 23.682], [10.427, 7.249, 19.535], [10.414, 2.166, 23.631], [5.738, 0.294, 17.956], [7.974, 5.662, 23.683], [2.716, 9.167, 23.685], [10.368, 7.419, 21.674], [9.119, 7.415, 23.26], [3.623, 8.999, 19.794], [6.532, 9.163, 22.16], [3.958, 5.696, 19.6], [9.12, 0.412, 23.263], [1.194, 5.623, 20.046], [7.645, 3.91, 21.871], [2.915, 0.636, 18.577], [8.491, 2.876, 14.379], [3.866, 0.415, 23.261], [5.118, 0.414, 21.676], [7.647, 0.411, 21.875], [5.256, 4.052, 19.515], [5.118, 7.413, 21.674], [3.866, 7.416, 23.258], [3.868, 3.916, 23.262], [10.492, 0.56, 19.197], [6.141, 9.183, 20.073], [3.171, 9.52, 16.319], [1.282, 5.668, 22.155], [9.1, 9.294, 16.85], [6.445, 5.765, 20.021], [6.532, 5.662, 22.16], [7.646, 7.415, 21.873], [5.118, 3.914, 21.678], [10.369, 0.415, 21.675], [0.874, 9.161, 19.983], [10.415, 5.667, 23.628], [2.655, 5.639, 18.058], [7.733, 1.772, 16.499], [6.756, 3.965, 18.169], [2.396, 7.419, 21.866], [2.397, 0.418, 21.869], [1.112, 2.194, 20.026], [6.531, 2.161, 22.161], [7.325, 1.632, 18.344], [1.28, 9.168, 22.155], [8.647, 0.042, 18.558], [4.742, 0.188, 19.645], [10.41, 9.168, 23.63], [1.283, 2.167, 22.157], [2.721, 2.167, 23.686], [1.166, 4.125, 17.869], [8.978, 5.27, 16.636], [9.204, 5.498, 19.568], [3.173, 1.782, 15.791], [5.157, 9.163, 23.628], [9.119, 3.912, 23.258], [5.163, 2.163, 23.634], [5.165, 5.667, 23.634], [7.967, 9.164, 23.693], [2.397, 3.917, 21.871], [0.458, 1.648, 17.512], [10.511, 3.884, 19.576], [10.369, 3.913, 21.672], [2.333, 9.004, 18.192], [0.22, 4.305, 12.672], [9.587, -0.076, 15.166], [5.457, 8.747, 16.44], [8.953, 7.667, 18.252], [5.09, 0.006, 14.594], [9.906, 8.995, 13.672], [3.8, 7.533, 17.823], [7.355, 9.451, 15.908], [7.565, 0.85, 14.448], [5.198, 4.416, 13.94], [3.997, 2.958, 12.582], [8.797, 0.403, 12.577], [8.181, 8.285, 12.6], [7.388, 4.353, 13.513], [2.612, 4.428, 13.616], [3.721, 3.558, 18.316], [5.154, 7.126, 14.994], [3.324, 0.18, 14.88], [4.047, 5.814, 14.455], [9.618, 2.956, 16.25], [0.479, 9.713, 17.646], [9.783, 7.752, 15.593]]}, "run_times": ["melt and quench of 2 cells with the learned potential PET-MAD, 64 runs (166 atoms): 2,129 to 5,341 s each on 4 vCPUs (AMD EPYC, Intel Xeon).", "r²SCAN relaxation, 128 runs (166 atoms): 112 to 781 s each on 16 vCPUs (AMD EPYC, Intel Xeon).", "HSE06 single point, 4 runs (166 atoms): 390 to 720 s each on 16 vCPUs (AMD EPYC, Intel Xeon)."]}